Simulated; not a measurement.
{"formula": "C12H12B2N4", "space_group": "P2_1/c", "property": "refractive index and optical absorption", "method": {"name": "r²SCAN+rVV10 by independent particles, moved to HSE06's gap, without excitons, local fields, phonons or spin–orbit coupling", "program": "dft", "known_error": "In our tests on three crystals of molecules or rare-gas atoms the refractive index was 6 to 9% too high, partly because their relaxed cells are denser than the measured ones."}, "notes": ["Local fields, which are strong in a molecule or a molecular ion, would lower the index most along its bonds, and can halve the birefringence.", "The onsets rest on HSE06's gap, which is too narrow in such crystals, and leave out excitons, which lower a real edge and so take back much of that error, or reverse it. In our two tests, that gap lay 0.3 and 0.4 eV above the measured edge of absorption.", "Coordinates of k are in the reciprocal axes of the conventional cell.", "The remaining notes are on the crystal's structure and ground state.", "In a crystal of molecules, the gap in r²SCAN+rVV10 was typically 35 to 45% narrower than by G₀W₀ in our tests."], "structure": {"cell": {"a": 5.653, "b": 7.31, "c": 13.194, "beta": 90.01}, "sites": [["C", "4e", 0.0165, 0.1567, 0.2466], ["C", "4e", 0.038, 0.1282, 0.1424], ["C", "4e", 0.197, 0.0943, 0.3089], ["C", "4e", 0.2362, 0.0402, 0.1018], ["C", "4e", 0.3985, 0.0071, 0.2678], ["C", "4e", 0.4193, 0.5206, 0.664], ["H", "4e", 0.103, 0.676, 0.4068], ["H", "4e", 0.1373, 0.7243, 0.2219], ["H", "4e", 0.0984, 0.1574, 0.4574], ["H", "4e", 0.2495, 0.0205, 0.0205], ["H", "4e", 0.3036, 0.111, 0.6663], ["H", "4e", 0.4277, 0.0901, 0.867], ["B", "4e", 0.4437, 0.014, 0.4419], ["N", "4e", 0.2223, 0.0986, 0.4132], ["N", "4e", 0.4546, 0.041, 0.6532]], "relaxed_in": "r²SCAN+rVV10", "starting_structure": "a measured one from the Crystallography Open Database"}, "values": {"refractive_index_at_long_wavelengths": 1.89, "electronic_permittivity": 3.59, "refractive_index_at_589_nm": 1.98, "refractive_index_at_589_nm_by_polarisation": {"along b": 1.67, "at 20° from a": 1.88, "at 20° from c": 2.32}, "birefringence_at_long_wavelengths": 0.533, "birefringence_at_589_nm": 0.649, "abbe_number": 14, "onset_of_direct_absorption_at_1_per_μm_eV": 4.13, "onset_above_band_gap_eV": 0.13, "onset_of_direct_absorption_at_10_per_μm_eV": 4.13, "direct_absorption_at_589_nm_per_μm": 0, "efficiency_of_an_ideal_solar_cell_0.5_μm_thick_by_direct_absorption_percent": 0.0}, "ground_state": {"method": "r²SCAN+rVV10", "program": "dft", "energy_above_hull_meV_per_atom": 190, "magnetic_order": "none"}, "notes_on_the_results": {"notes": ["Every transition is moved up by 0.71 eV, which makes the least direct gap 4.13 eV, as in HSE06. The band gap in HSE06 is 4.00 eV, and without phonons nothing is absorbed between the two.", "The transition across r²SCAN+rVV10's least direct gap, at a point near k = (0.11, 0, 0.44), is allowed: its Kane energy 2|p|²/m is 2.31 eV, as a mean over polarisations. That is summed over the 2 transitions within about 0.03 eV of the lowest. Another strong transition lies only 0.07 eV higher, and isn't counted.", "Up to 11 eV, the mean ε₂, smoothed by 0.1 eV, has peaks of 12 at 4.2 eV, 6.5 at 6.0 eV, 0.55 at 6.9 eV and 1.4 at 8.2 eV."]}, "run_times": {"this_property": ["HSE06 single point with band energies (60 atoms, 18 k-points, bands at 8 k-points): 65 s on 16 vCPUs (Intel Xeon).", "r²SCAN+rVV10 single point with independent-particle optics (60 atoms, 36 k-points, 18-point k-mesh for the optics, 224 bands, k·p interpolation between the k-points): 20 s on 16 vCPUs (AMD EPYC).", "r²SCAN+rVV10 single point with independent-particle optics (60 atoms, 36 k-points, 1 k-point for the optics, 82 empty bands): 17 s on 16 vCPUs (AMD EPYC).", "Together these used 27 vCPU-minutes."]}}